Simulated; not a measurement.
{"formula": "CdGeAs2", "space_group": "I-42d", "property": "the band gap as a Kohn–Sham gap plus an explicit derivative discontinuity", "method": {"name": "the GLLB-SC potential, starting from the crystal as relaxed in r²SCAN+rVV10", "program": "GPAW 26.7.0", "run_in": "GLLB-SC", "in_general": "Kuisma and colleagues' potential (2010) models exact exchange, and jumps when an electron is added. It runs self-consistently on the ground state's structure, in any antiferromagnetic order, without spin–orbit coupling. Against measured gaps (Tran and Blaha's list, 2017), at measured cells, ours err by 0.35 eV without bias for 29 common s–p semiconductors. They average 0.8 eV too high for 19 wide-gap insulators, and 0.9 too low for four copper(I) compounds. GPAW gives the levels and the discontinuity, and our own scripts find the band edges. Any check in JDFTx uses pseudopotentials from an atomic solver of our own, since it can't read GPAW's files."}, "values": {"band_gap_in_GLLB-SC_in_eV": 0, "excess_of_the_least_direct_gap_over_the_band_gap_in_GLLB-SC_in_eV": null}, "structure": {"cell": {"a": 5.956, "c": 11.243}, "sites": [["Cd", "4a", 0, 0, 0], ["Ge", "4b", 0, 0, 0.5], ["As", "8d", 0.2784, 0.25, 0.125]], "relaxed_in": "r²SCAN+rVV10", "starting_structure": "a calculated one from the Materials Project"}, "notes_on_the_results": {"notes": ["Band gap in GLLB-SC, by GPAW, on the structure that r²SCAN+rVV10 gave: none, or under 0.05 eV, as the valence and conduction bands touch or nearly do. The valence bands' top is at a point near k = (0.01, 0.01, 0), and the conduction bands' bottom at Γ. The bands cross or nearly do, for instance at Γ. Here k is in the reciprocal axes of the conventional cell.", "The Kohn–Sham levels lie 0.00 eV apart, and the derivative discontinuity raises the empty ones by 0.00 eV.", "Band gap in r²SCAN+rVV10 itself, by our DFT code in the ground state: 0.16 eV, direct, at Γ."]}, "run_times": {"this_calculation": ["GPAW, GLLB-SC ground state and band-edge search (8 atoms, 5×5×5 k-mesh): 2.5 min on 16 vCPUs (AMD EPYC)."]}}